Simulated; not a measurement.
{"material": "amorphous Zr₇₇Al₁₂Ti₁₁ oxide", "family": "amorphous high-κ oxides", "design": {"base": "Zr", "second": "Ti", "second_percent": 11, "third": "Al", "third_percent": 12, "fourth": null, "fourth_percent": 0, "nitrogen": 0}, "nominal_atomic_percent": {"Al": 4.08, "O": 65.99, "Ti": 3.74, "Zr": 26.19}, "method": "One cell of this glass, which learned potentials quenched from the melt and DFT then relaxed. One cell's values scatter about the glass's. Springs kept the hot anions from pairing. So fast a quench leaves more disorder than a real glass has, and the composition may really crystallise or unmix. VASP then calculated the cells in r²SCAN+rVV10 at one k-point, without spin. A learned potential proposes how the ions follow a strain or a field, and directions in which it slides are pinned. That can leave one cell's modulus a fifth too high. The moduli are Voigt's averages, an upper bound. Neighbours are counted within 1.32 times the cation's usual distance to its three nearest anions, and their means are over the cations. The mean bond length averages each kind of bond's median. The formation energy is from the elements' crystals and molecules, with no correction. The electrons' responses are plain r²SCAN's. The spectrum is of independent electrons on a finer mesh, with the empty bands raised by HSE06's shift. Tauc's line is fitted where α is 30,000 to 200,000 per cm, and no gap is given where it ends well below the cells' lowest transitions. The index is at 633 nm, from ε∞ in a finite field, with that spectrum's dispersion.", "check_against_measurements": {"summary": "Against measurements on dense films and bulk glasses of oxides and oxynitrides, this method's mean error, and its root-mean-square error in a change, were: density 1% low and 5% (45 cases); Young's modulus 18% low and 21% (29 cases); index 1% high and 3% (34 cases); dielectric constant κ 3% low and 37% (76 cases); Tauc gap 13% low and 23% (31 cases, and 1 with no value). Over amorphous materials of all sorts, they were 1% high and 2% for 50 bond lengths, and 1% high and 13% for 53 coordination numbers. No formation energy or thermal conductivity was compared.", "properties": {"density": {"bar": "met", "least_change_taken_as_resolved": "12%"}, "Young's modulus": {"bar": "missed, with an error in a change of 21% (23% among films), against a bar of 11% and 64% for predicting no change", "least_change_taken_as_resolved": "26%"}, "refractive index": {"bar": "missed, with an error in a change of 4.1% among films, against a bar of 3.5% and 19% for predicting no change", "least_change_taken_as_resolved": "7%"}, "dielectric constant κ": {"bar": "missed, with an error in a change of 37% (45% among films), against a bar of 15% and 90% for predicting no change", "least_change_taken_as_resolved": "57%"}, "Tauc gap": {"bar": "missed, with an error in a change of 23%, against a bar of 9% and 39% for predicting no change", "least_change_taken_as_resolved": "26%"}, "mean bond length": {"bar": "missed, with an error in a change of 2.7% among films, against a bar of 2% and 22% for predicting no change", "least_change_taken_as_resolved": "4%"}, "mean coordination number": {"bar": "missed, with an error in a change of 13% (15% among films), against a bar of 10% and 69% for predicting no change", "least_change_taken_as_resolved": "17%"}}}, "known_limit": "In the comparison with measurements, five of nine films with much La or Zr had a calculated κ of 1.6 to 1.8 times the measured one, though two of LaLuO₃ had a third too little. So a rise in κ that comes from adding either may not be real.", "atoms_in_the_cell": {"Al": 4, "O": 66, "Ti": 4, "Zr": 26}, "density_g_per_cm3": 5.089, "youngs_modulus_gpa": 131.216, "mean_coordination": 6.059, "mean_bond_length_angstrom": 2.086, "formation_energy_ev_per_atom": -3.562, "bulk_modulus_gpa": 116.544, "shear_modulus_gpa": 49.993, "failures": [], "structure_from_the_learned_potential": {"cubic_cell_side_angstrom": 10.664, "positions_angstrom": {"Al": [[4.912, 0.07, 0.568], [6.842, 8.173, 4.222], [7.33, 1.644, 10.097], [5.776, 6.813, 2.228]], "O": [[7.38, 8.53, 0.042], [8.538, 8.297, 4.689], [10.599, 1.874, 7.502], [1.617, 2.978, 5.832], [3.328, 8.886, 4.314], [3.99, 2.266, 6.964], [7.255, 3.238, 0.201], [6.651, 1.845, 8.447], [5.124, 2.111, 4.035], [9.995, 7.676, 9.962], [10.188, 7.489, 6.57], [7.896, 8.147, 7.612], [9.156, 8.015, 1.77], [4.877, 7.384, 7.464], [8.531, 0.558, 6.076], [7.256, 3.332, 3.308], [9.81, 10.331, 0.362], [6.728, 5.609, 1.335], [0.767, 10.428, 5.59], [10.265, 3.392, 1.9], [1.502, 1.546, 3.031], [5.074, 4.441, 5.605], [0.052, 4.879, 5.548], [2.101, 1.208, 8.534], [8.684, 5.422, 3.425], [7.286, 2.954, 5.821], [2.554, 6.832, 9.214], [1.455, 6.679, 1.034], [10.609, 10.094, 2.686], [6.456, 8.433, 2.459], [3.103, 0.755, 4.684], [10.469, 9.656, 8.031], [6.149, 6.493, 3.947], [9.836, 2.211, 4.216], [2.135, 3.464, 1.339], [2.565, 4.851, 7.198], [4.963, 6.604, 10.105], [4.266, 0.331, 2.205], [5.624, 8.836, 5.263], [0.779, 5.482, 3.166], [7.02, 10.495, 3.573], [8.508, 1.235, 2.114], [1.544, 9.055, 10.007], [8.964, 1.48, 9.423], [4.614, 9.158, 10.517], [9.444, 5.37, 0.583], [4.582, 2.98, 1.113], [8.166, 5.872, 5.917], [7.621, 6.333, 9.364], [3.21, 6.31, 4.903], [1.196, 1.233, 0.27], [5.713, 4.572, 8.591], [3.57, 4.346, 9.86], [2.83, 3.856, 3.838], [4.047, 6.788, 1.945], [0.757, 7.951, 4.032], [3.598, 10.069, 6.92], [2.204, 7.889, 6.798], [0.144, 5.863, 8.332], [4.294, 1.135, 9.953], [9.118, 4.045, 7.712], [1.007, 3.688, 9.584], [6.658, 0.382, 0.478], [5.802, 0.704, 5.989], [6.171, 9.887, 8.413], [2.198, 8.821, 1.965]], "Ti": [[3.243, 4.623, 5.465], [8.598, 7.05, 0.2], [3.792, 8.345, 6.188], [5.386, 2.471, 5.808]], "Zr": [[0.322, 8.727, 1.018], [0.172, 0.552, 9.257], [4.888, 0.578, 8.04], [0.939, 7.803, 8.339], [3.24, 7.772, 0.194], [4.931, 10.478, 4.25], [7.058, 4.861, 4.69], [10.526, 1.265, 1.809], [8.474, 2.137, 7.446], [8.304, 4.104, 1.766], [2.007, 1.084, 6.493], [0.652, 3.569, 4.018], [9.094, 9.259, 6.491], [0.564, 3.98, 7.512], [8.858, 6.178, 7.763], [7.97, 1.551, 4.179], [2.305, 6.972, 3.153], [6.259, 8.053, 9.061], [9.972, 6.585, 4.575], [0.766, 4.778, 0.693], [2.743, 2.553, 10.196], [5.562, 4.477, 10.558], [7.909, 9.82, 1.659], [3.516, 2.307, 2.673], [4.062, 5.682, 8.309], [1.638, 10.063, 3.859]]}}, "structure_relaxed_by_dft": {"cubic_cell_side_angstrom": 10.674, "positions_angstrom": {"Al": [[4.911, 0.056, 0.593], [6.86, 8.189, 4.238], [7.321, 1.64, 10.113], [5.787, 6.804, 2.251]], "O": [[7.416, 8.552, 0.036], [8.558, 8.312, 4.698], [10.599, 1.882, 7.515], [1.602, 2.965, 5.825], [3.339, 8.902, 4.316], [3.97, 2.263, 6.976], [7.274, 3.237, 0.199], [6.63, 1.846, 8.467], [5.094, 2.122, 4.06], [10.023, 7.677, 9.954], [10.223, 7.495, 6.579], [7.939, 8.185, 7.624], [9.191, 8.024, 1.768], [4.904, 7.394, 7.47], [8.522, 0.565, 6.088], [7.235, 3.34, 3.321], [9.82, 10.344, 0.35], [6.714, 5.589, 1.353], [0.722, 10.426, 5.578], [10.267, 3.393, 1.88], [1.473, 1.581, 3.036], [5.061, 4.465, 5.623], [0.066, 4.899, 5.564], [2.105, 1.202, 8.531], [8.692, 5.419, 3.442], [7.272, 2.969, 5.845], [2.565, 6.787, 9.223], [1.462, 6.684, 1.044], [10.628, 10.101, 2.667], [6.499, 8.415, 2.463], [3.064, 0.756, 4.684], [10.526, 9.671, 8.038], [6.163, 6.504, 3.974], [9.789, 2.277, 4.249], [2.142, 3.487, 1.316], [2.566, 4.851, 7.179], [4.977, 6.585, 10.095], [4.248, 0.338, 2.219], [5.633, 8.849, 5.268], [0.77, 5.494, 3.178], [6.991, 10.506, 3.573], [8.52, 1.219, 2.145], [1.582, 9.028, 10.024], [8.948, 1.481, 9.423], [4.639, 9.135, 10.594], [9.443, 5.384, 0.599], [4.591, 2.975, 1.108], [8.183, 5.892, 5.936], [7.645, 6.347, 9.389], [3.232, 6.346, 4.905], [1.188, 1.25, 0.254], [5.762, 4.587, 8.569], [3.615, 4.295, 9.797], [2.83, 3.879, 3.828], [4.06, 6.782, 1.961], [0.768, 7.963, 4.046], [3.61, 10.089, 6.891], [2.24, 7.886, 6.819], [0.157, 5.858, 8.341], [4.279, 1.097, 9.98], [9.128, 4.059, 7.712], [1.009, 3.687, 9.581], [6.658, 0.384, 0.496], [5.804, 0.721, 5.998], [6.14, 9.893, 8.446], [2.203, 8.822, 1.977]], "Ti": [[3.237, 4.653, 5.448], [8.633, 7.064, 0.196], [3.817, 8.357, 6.183], [5.364, 2.486, 5.828]], "Zr": [[0.343, 8.733, 1.011], [0.154, 0.563, 9.263], [4.88, 0.588, 8.052], [0.964, 7.788, 8.346], [3.255, 7.744, 0.194], [4.91, 10.499, 4.272], [7.068, 4.868, 4.722], [10.533, 1.269, 1.8], [8.47, 2.161, 7.46], [8.3, 4.11, 1.784], [1.977, 1.073, 6.491], [0.633, 3.576, 4.021], [9.153, 9.292, 6.483], [0.571, 3.987, 7.509], [8.882, 6.2, 7.775], [7.941, 1.555, 4.2], [2.304, 6.977, 3.153], [6.289, 8.06, 9.07], [9.99, 6.597, 4.584], [0.755, 4.783, 0.664], [2.746, 2.54, 10.191], [5.585, 4.472, 10.542], [7.921, 9.824, 1.664], [3.509, 2.327, 2.664], [4.089, 5.673, 8.283], [1.632, 10.06, 3.852]]}}, "run_times": ["melt and quench on the learned potential PET-MAD-S 1.6 (with VASP's single points, to correct its pressure), 6 runs (97 to 100 atoms): 4,218 to 11,556 s each on 4 vCPUs (AMD EPYC, Intel Xeon).", "r²SCAN+rVV10 relaxation in VASP, 6 runs (97 to 100 atoms): 333 to 1,031 s each on 16 vCPUs (AMD EPYC, Intel Xeon).", "r²SCAN response to a field in VASP, 4 runs (97 to 100 atoms): 1,311 to 2,063 s each on 16 vCPUs (AMD EPYC).", "r²SCAN+rVV10 force constants in VASP, 4 runs (97 to 100 atoms): 456 to 852 s each on 16 vCPUs (AMD EPYC, Intel Xeon).", "r²SCAN+rVV10 elastic constants in VASP, 6 runs (97 to 100 atoms): 787 to 1,292 s each on 16 vCPUs (AMD EPYC, Intel Xeon).", "HSE06 levels in VASP, 4 runs (97 to 100 atoms): 191 to 295 s each on 16 vCPUs (AMD EPYC, Intel Xeon).", "r²SCAN optical spectrum in VASP, 4 runs (97 to 100 atoms): 768 to 1,316 s each on 16 vCPUs (AMD EPYC)."]}